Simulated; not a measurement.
{"material": "amorphous Al₀.₇La₀.₃O₁.₅ on Si", "family": "amorphous insulators on silicon, germanium and other cubic channels", "design": {"channel": "Si", "host": "Al", "guest": "La", "share": 0.3, "nitrogen": 0}, "what": "band alignment of amorphous Al₀.₇La₀.₃O₁.₅ and Si(001), as the mean of 10 stacks", "method": "A stack is periodic, with two abrupt interfaces on Si(001), and has no native oxide, interlayer or hydrogen. No fixed charge is added. The insulator has just enough extra anions to take the electrons of the faces' cut bonds. The insulator was melted and quenched between the faces by the learned potential PET-MAD, with every mass set to 25 u, under restraints that keep the channel whole, its back bonds free of anions, the anions apart and the film unpolarised. Then r²SCAN relaxed it for up to about eight steps at one k-point, with the channel's inner planes held, and lined up the two sides by the potentials at their atoms. The insulator's edges are medians over 6 cells of the glass alone, which PET-MAD quenched and r²SCAN relaxed. They are from PBE0 with 1/ε∞ of exact exchange, in one snapshot of PET-MAD's zero-point and 300 K vibrations. The channel's edges are HSE06's at r²SCAN's lattice, with the valence edge raised as spin–orbit coupling raises r²SCAN's. The code is our DFT code, but for the channel's lattice and spin–orbit shift and the glass's ε∞, which are VASP's. VASP is version 6.6.1, in our patched build r9 for the channel, and our patched build r10 for the permittivity. Stacks and cells of the glass are tested by their structures, with limits of our own, and those that fail are left out of the means. A stack fails if no chain of bonds leads through its insulator, if it holds a molecule of N₂, or if it partly crystallised. A cell of the glass fails for either of the last two reasons, and also counts as partly crystallised if neighbouring cations' bond-order vectors q₆ overlap by over 0.5 on average. One with a bond between two anions is also run in r²SCAN on 2×2×2 k-points, and fails unless it has a gap of at least 0.5 eV there. Any that fail several tests are counted under only one. The method's own check against measurements was made without these tests. PET-MAD gives forces in two ways, as the gradient of its energy and by a quicker direct prediction, which needn't agree with it. The glass alone was quenched with the gradient. The stacks, and the glasses in the method's own check against measurements, were quenched with the direct forces. On average, the middles of the stacks' films are 92% as dense as the glass. In 1 of the 10 stacks that count, the potential bends inside the channel as if that had lost electrons to the film. The optical permittivity is from r²SCAN in VASP.", "check_against_measurements": {"summary": "This method failed its check, against internal photoemission from one group on 12 channels and photoemission from seven groups on silicon. Between channels, a change in the insulator's conduction edge over the channel's valence edge was 0.68 eV off (root mean square), where 0.5 was allowed and predicting no change gives 0.70. A change of insulator was 0.69 eV off for electrons, against 0.64, and 0.87 for holes, against 0.92. Without silica, both were about twice as far off as predicting no change. Against internal photoemission, the conduction edges of insulators other than silica lay 0.5 eV too low on silicon, on average, and 0.5 eV too high on germanium. Barriers for holes were 0.7 eV too high on average, and Al₂O₃'s and HfO₂'s on silicon 0.9 to 2.3 eV too high. Nine of the alloy channels weren't compared, SiGe among them. The channel's gap, which the barrier for electrons subtracts, is unchecked, as are the density, the permittivity and the bonds.", "properties": {}}, "caveats": ["The potential feels no long-range field, and it sets where the ions near the interface end up, and so the interface's dipole. Melting eight pairs again in r²SCAN moved their mean barriers by up to 0.7 eV, and the standard errors leave that out.", "A stack has a gap if r²SCAN gives it over 0.3 eV at its one k-point. The others are averaged in, and the mean is unsound if they are the majority.", "By our own rule, a cell is partly crystallised if its cations' strongest Bragg peak is over half a perfect crystal's. Glassy ones have 0.15 to 0.4 of it, and some lie between.", "The hybrid's gaps of these glasses can miss those of real films by about 2 eV either way. Silica's is 9.9 eV against a measured 8.9 (Afanas'ev and Stesmans, 2000)."], "why_null": "On silicon, melts by this potential put the conduction edges of Al₂O₃, AlN and ZrO₂ 0.9 to 1.7 eV below those from internal photoemission, so such melts' barriers are left null where the cations are mostly Al or mostly Zr.", "against_photoemission": "This very pair wasn't compared. In the check's AlLaO₃ on Si, the insulator's conduction edge over the channel's valence edge is within 0.1 eV of one group's measured value, and the barrier for holes is 0.36 eV above what follows from that group's gap of the insulator. This design may miss by another amount.", "percent_of_stacks_with_a_gap": 100.0, "channel_gap_ev": 1.117, "values": {"electron_barrier_ev": null, "hole_barrier_ev": null, "insulator_gap_ev": 6.533, "density_g_cm3": 4.082, "optical_permittivity": 3.084}, "standard_errors_of_sampling": {"electron_barrier_ev": null, "hole_barrier_ev": null, "insulator_gap_ev": 0.061, "density_g_cm3": 0.031, "optical_permittivity": 0.024}, "standard_deviation_between_stacks_ev": 0.391, "with_the_glass_edges_from": {"r2scan": {"electron_barrier_ev": null, "hole_barrier_ev": null}, "hse06": {"electron_barrier_ev": null, "hole_barrier_ev": null}, "dielectric_dependent_pbe0_at_rest": {"electron_barrier_ev": null, "hole_barrier_ev": null}}, "tests_of_the_structures": {"stacks": {"calculated": 10, "passed": 10}, "cells_of_the_glass": {"calculated": 6, "passed": 6}}, "definitions": "The barrier for holes is the channel's valence edge less the insulator's, and that for electrons is the insulator's conduction edge less the channel's. By our own rule, the glass's valence edge passes over one filled level for every 20 anions, which in oxides usually puts it 0.2 to 0.7 eV under the highest, and with nitrogen can put it further. Its conduction edge passes over up to as many empty levels that are spread over fewer than ten atoms.", "run_times": ["r²SCAN and HSE06 on the channel's crystal in our DFT code (8 atoms): 26 s on 16 vCPUs (Intel Xeon).", "melt and quench of the insulator on the channel with PET-MAD, 10 runs (229 atoms): 873 to 1,514 s each on 16 vCPUs (AMD EPYC, Intel Xeon).", "r²SCAN relaxation of the stack in our DFT code, 10 runs (229 atoms): 102 to 176 s each on 16 vCPUs (AMD EPYC, Intel Xeon).", "melt, quench and vibrations of the glass with PET-MAD, on its energy's gradient, 6 runs (110 atoms): 4,251 to 4,314 s each on 4 vCPUs (AMD EPYC).", "r²SCAN relaxation of the glass in our DFT code, 6 runs (110 atoms): 75 to 379 s each on 16 vCPUs (AMD EPYC, Intel Xeon).", "levels of the glass in our DFT code, once with HSE06 and twice with dielectric-dependent PBE0, 6 runs (110 atoms): 180 to 323 s each on 16 vCPUs (AMD EPYC)."]}